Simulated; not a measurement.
{"formula": "GdTlPo2", "space_group": "R-3m", "property": "magnetocrystalline anisotropy and orbital moments", "method": {"name": "r²SCAN with spin–orbit coupling, in the projected form, by second variation, and then self-consistently", "program": "dft", "known_error": "On insulators of Gd and Eu in our tests, the results that passed our checks missed the measured anisotropy by up to 0.4 meV for each such atom. r²SCAN has no unique form for spins that can tilt. On 60 random magnets with small cells, in the DFT code but with older PAW data and coarser k-meshes, the spin–orbit part in its multicollinear form, which we trust less, differed from the projected form's by a median of 21%, and had the other sign for 6."}, "notes": ["These values belong to the calculated collinear order, which may well not be the real one, and another order would have others.", "A half-filled f shell has next to no orbital moment, so its own anisotropy is small. In our tests on gadolinium and on compounds of it and of europium, the results that passed our checks missed the measured anisotropy by up to 0.4 meV for each such atom in insulators, in r²SCAN, and by up to 1.8 in metals, in PBEsol.", "The anisotropy is for 0 K, and includes the dipolar energy. We haven't tested the orbital moments against measurements.", "The remaining notes are on the crystal's structure and ground state.", "Nearly all the compounds of Po from which the hull is built are copies of like elements' compounds, so a missing competing phase is likelier than usual.", "The ground state's two gaps alone don't show whether spin–orbit coupling has inverted the bands.", "Without spin–orbit coupling, the gap in r²SCAN+rVV10 of a compound of Pb, Bi or Po can be far wider than the real one, as it is in PbTe and Bi₂Te₃.", "With spin–orbit coupling a gap in r²SCAN+rVV10 is usually too narrow, unless the bands are inverted, so it needn't be nearer the real one than the gap without.", "r²SCAN+rVV10 can choose the wrong magnetic order, or give one to a crystal that really has none."], "values": {"anisotropy_constant_MJ_per_m3": 0.18, "anisotropy_energy_meV_per_magnetic_atom": 0.17, "easy_axis": "[0.50 1 0.44]", "hard_axis": "[0.50 1 −0.06]", "direction_is_clear_of_the_known_error": false, "orbital_moments_μB": {"spins along [0.50 1 0.44]": {"Gd": 0.037, "Po": 0.003}, "spins along a": {"Gd": 0.037, "Po": 0.001}}}, "structure": {"cell": {"a": 4.54, "c": 24.64}, "sites": [["Gd", "3a", 0, 0, 0], ["Tl", "3b", 0, 0, 0.5], ["Po", "6c", 0, 0, 0.2592]], "relaxed_in": "r²SCAN+rVV10", "starting_structure": "a guess, made by putting other elements into another crystal's structure, with its cell estimated from like compounds, by learned potentials and a fit to DFT's volumes"}, "ground_state": {"method": "r²SCAN+rVV10", "program": "dft", "energy_above_hull_meV_per_atom": 0, "magnetic_order": "antiferromagnetic"}, "notes_on_the_results": {"notes": ["In the calculated order, spins are opposed in 2/3 of the Gd–Gd pairs at 4.54 Å. The real crystal's pattern can be another.", "Spin–orbit coupling is added to the collinear state by second variation, and then self-consistently. In r²SCAN the spin moments within atomic spheres are Gd ±7.05 μB. Without spin–orbit coupling, and on a rough k-mesh, the gap is about 0.7 eV. With the coupling, the narrowest in the self-consistent runs is 0.27 eV.", "The easiest direction comes out as [0.50 1 0.44]. Spins along a cost 0.168 meV per magnetic atom more, and along [0.50 1 −0.06], the hardest, 0.861. The barrier between the first two is K = 0.184 MJ/m³, to within about 0.050 from the k-points and their smearing. K is less than semilocal functionals can miss by for half-filled f shells, so which direction is easier isn't settled. The order has less symmetry than the crystal, and this is for the domain whose spins are reversed by the shortest step along [110] and kept by that along a.", "In meV per magnetic atom, the energy along a less that along [0.50 1 0.44] is made of +0.215 from spin–orbit coupling in second variation, −0.003 from making it self-consistent and −0.045 from the dipolar fields between the atoms (without a sample's shape). Half the change in each element's spin–orbit energy is Gd +0.121, Tl +0.032, Po +0.132. That splits what two elements cause together equally between them, and would add up to the first part if second order were exact.", "Orbital moments are means over a site's atoms, projected on orthogonalised (Löwdin) atomic orbitals, in second variation, and positive where parallel to the atom's spin.", "The dipolar part is summed over the spin density of the run without spin–orbit coupling. It leaves out each atom's field on itself, taking an atom to be all the points that lie nearest to it. With touching spheres as the atoms, it would be −0.044 meV per magnetic atom, in place of −0.045.", "In its projected form, r²SCAN sees the spin density only along the direction that is being tested, so a tilt of the spins away from that direction has no exchange field.", "The finest k-mesh has 512 points, with a smearing of 0.05 eV. The directions are compared by their free energies at that smearing. The PAW data and the cutoff, of 429 eV, are the defaults of the DFT code."]}, "run_times": {"this_property": ["r²SCAN single point (8 atoms, 64 k-points, spin-polarised): 6 s on 16 vCPUs (Intel Xeon).", "NumPy and SciPy, dipolar sum over the spin density: 2 s on 16 vCPUs (Intel Xeon).", "r²SCAN single point with force-theorem magnetic anisotropy, continued from the converged state, 2 runs (8 atoms, 64 k-points, spin-polarised): 24 s and 44 s (512-point k-mesh for the non-self-consistent bands) on 16 vCPUs (Intel Xeon).", "r²SCAN+SOC single point, 4 runs (8 atoms, 512 k-points, non-collinear): 83 s to 1.7 min each on 16 vCPUs (Intel Xeon), summing to 6.1 min.", "Together these used 2.0 vCPU-hours."]}}